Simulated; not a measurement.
{"formula": "BaIr2AsP", "space_group": "I4mm", "property": "Mössbauer parameters", "of": {"nucleus": "193Ir"}, "method": {"name": "r²SCAN", "program": "dft", "known_error": "These runs use's own PAW data, which differ from the ground state's."}, "notes": ["Spin–orbit coupling is left out, which can move the gradients at and beside Ir. In our tests it moved some heavy elements' by next to nothing, and Bi's in Bi₂Se₃ by over half."], "structure": {"cell": {"a": 4.007, "c": 12.931}, "sites": [["Ba", "2a", 0, 0, 0], ["Ir", "4b", 0, 0.5, 0.2368], ["As", "2a", 0, 0, 0.3499], ["P", "2a", 0, 0, 0.6434]], "relaxed_in": "r²SCAN", "starting_structure": "a calculated one from the Open Quantum Materials Database"}, "values": {"sites": {"Ir": {"isomer_shift_mm_per_s": -0.65, "quadrupole_splitting_mm_per_s": -0.94, "Vzz_1e21_V_per_m2": -5.74, "asymmetry": 0.61, "Vzz_axis": "at right angles to c"}}}, "ground_state": {"method": "r²SCAN", "program": "dft", "energy_above_hull_meV_per_atom": 6, "magnetic_order": "none"}, "notes_on_the_results": {"notes": ["The parameters are for atoms at rest. Velocities are for the γ ray of 73 keV. The splitting has the sign of eQVzz, for the ground level's tabulated quadrupole moment Q of +751 mb (Stone, IAEA, INDC(NDS)-0833, 2021).", "By Löwdin's projections in the DFT code, Ir's d orbitals hold 8.06 electrons, and dxy + dx²−y² − (dxz + dyz)/2 − dz² is +0.11, with z along the axis of Vzz. These counts move charge from anions to cations, so they compare only between sites with like neighbours, and to about 0.03 electron. A positive imbalance makes Vzz more positive, but uneven p orbitals, which aren't counted, often outweigh it.", "The isomer shift is against Ir metal, from the density at the nucleus by a straight line that is fitted to the measured shifts of 7 sites. So few sites make the known error itself unsure, and five of them are complex ions, which we calculated in salts of our own choice."]}, "run_times": {"this_property": ["r²SCAN single point with electric field gradients (5 atoms, 4,000 k-points): 94 s on 4 vCPUs (Intel Xeon).", "r²SCAN single point with electric field gradients on a coarser k-mesh as a check (5 atoms, 1,944 k-points): 31 s on 4 vCPUs (Intel Xeon).", "r²SCAN single point (5 atoms, 864 k-points): 23 s on 4 vCPUs (AMD EPYC).", "Together these used 9.9 vCPU-minutes."]}}